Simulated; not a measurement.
{"formula": "CoIr3", "space_group": "P-6m2", "property": "plasma frequency and Fermi velocity", "method": {"name": "r²SCAN", "program": "The DFT code and BoltzTraP2 26.3.1", "known_error": "In our tests on 28 metals, its plasma frequencies missed the measured ones by 13% in the median and were mostly too high, most of all in the magnets Fe and FeSn, at 1.7 and 2.6 times the measured."}, "notes": ["BoltzTraP2 interpolated the bands from 456 irreducible k-points. The sums over the Fermi surface are at 300 K, without spin–orbit coupling. The plasma frequency is Drude's, unscreened. All electrons are taken to have one mean free path λ, which isn't calculated. Correlations that make electrons heavier are left out.", "These are the figures of the magnetic order that is given, and can change much with that order.", "The remaining notes are on the crystal's structure and ground state.", "r²SCAN puts the magnetic metals Cr, Fe and Co too low in energy beside many of their compounds, so one that has been made can seem unstable, most of all where that element is among its competing phases.", "r²SCAN can give a metal moments that are too large, or that the real one lacks, and can choose the wrong order."], "caution": "The crystal's structure or ground state is in some doubt; see the notes after the results.", "structure": {"cell": {"a": 2.7, "c": 8.592}, "sites": [["Co", "1a", 0, 0, 0], ["Ir", "1b", 0, 0, 0.5], ["Ir", "2h", "1/3", "2/3", 0.2393]], "relaxed_in": "r²SCAN", "starting_structure": "a calculated one from the Alexandria database"}, "values": {"plasma_frequency_eV": 5.99, "rms_fermi_velocity_1e5_m_per_s": 4.62, "resistivity_times_mean_free_path_1e-16_ohm_m2": 7.25, "lowest_plasma_frequency_eV": 3.34, "highest_plasma_frequency_eV": 6.95, "resistivity_times_mean_free_path_along_best_axis_1e-16_ohm_m2": 5.63, "resistivity_times_mean_free_path_along_worst_axis_1e-16_ohm_m2": 17.1}, "ground_state": {"method": "r²SCAN", "program": "dft", "energy_above_hull_meV_per_atom": 48, "magnetic_order": "antiferromagnetic", "kind_of_order_is_decided_in_this_method": false}, "notes_on_the_results": {"notes": ["The plasma frequency is 6.95 eV in the ab plane and 3.34 along c, with a root mean square of 5.99. On their own k-mesh, these sums have 0.87 states per eV and atom at the Fermi level.", "The resistivity times λ is 5.63 × 10⁻¹⁶ Ω m² in the ab plane and 17.1 along c, with a harmonic mean of 7.25.", "The remaining notes are on the crystal's structure and ground state.", "Another structure of this formula, one built by analogy with a form of NiIr₃, in space group I4/mmm, lies 45 meV per atom below the crystal.", "The magnetic order is undecided, since the lowest states are too close to rank with confidence."]}, "run_times": {"this_property": ["r²SCAN single point with band energies, 5 runs (8 atoms, 2,500 k-points, spin-polarised): from 28 s (bands at 66 k-points) to 48 s (bands at 320 k-points) on 16 vCPUs (AMD EPYC), summing to 3.2 min.", "BoltzTraP2, band interpolation and Boltzmann transport, 3 runs (8 atoms): from 17 s (30 bands, 66 irreducible k-points) to 32 s (32 bands, 456 irreducible k-points) on 4 vCPUs (AMD EPYC), summing to 72 s.", "Together these used 56 vCPU-minutes."]}}